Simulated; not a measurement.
{"formula": "ScHfRh2", "space_group": "P4/mmm", "property": "relaxed structure and formation energy", "method": {"name": "r²SCAN", "program": "dft", "known_error": "On alloys and other crystals with few anions or none in our tests, it missed measured formation enthalpies by 0.05 eV per atom and volumes by 1.5% on average. Its competing phases and elements may have used any of our builds. Put on one zero, their energies agreed within 0.13 meV per atom in nine of ten, but about one magnetic run in fifty ended in another state."}, "notes": ["A learned potential took the relaxation's first steps, and DFT finished it. No distortion of lower symmetry was looked for, except any that an order of spins or orbitals brings, so the crystal may be unstable against one.", "The values with spin–orbit coupling rest on a further run, with no atom moved. All the others leave it out.", "The hull is built from a list of measured and predicted phases of these elements, in the same method. Most of those were relaxed by a learned potential and then loosely by DFT, which in a few left the potential's cell as it was.", "In our tests the cohesive energies of 22 transition metals missed by 0.4 eV per atom on average, and a compound carries its elements' errors in proportion.", "The states at the Fermi level are averaged over about 0.1 eV.", "The formation energy is relative to hcp Sc (ferromagnetic in r²SCAN, unlike the real metal; the moments lower that metal by about 40 meV per Sc atom), hcp Hf and fcc Rh."], "values": {"formation_energy_eV_per_atom": -0.99, "energy_above_hull_meV_per_atom": 20, "cohesive_energy_eV_per_atom": 6.31, "band_gap_eV": 0.0, "states_at_fermi_level_per_eV_per_atom": 0.75, "unenhanced_sommerfeld_coefficient_mJ_per_K2_per_mol_of_atoms": 1.77, "density_g_per_cm3": 10.49, "volume_Å3_per_atom": 17.0, "magnetic_order": "none", "formation_energy_with_spin_orbit_eV_per_atom": -0.993, "band_gap_with_spin_orbit_eV": 0.0, "states_at_fermi_level_with_spin_orbit_per_eV_per_atom": 0.74, "dimensions_of_bonding": 3, "is_polar": false, "nearest_neighbours_Å": {"Hf–Rh": 2.78, "Sc–Rh": 2.83}, "neighbours": {"Sc": "8 Rh at 2.83 Å, 4 Sc at 3.22 Å and 2 Hf at 3.28 Å", "Hf": "8 Rh at 2.78 Å, 4 Hf at 3.22 Å and 2 Sc at 3.28 Å", "Rh": "4 Hf at 2.78 Å, 4 Sc at 2.83 Å and 5 Rh (1 at 3.20 and 4 at 3.22 Å)"}, "lowest_mixture_of_other_formulas": [{"formula": "Sc5HfRh6", "space_group": "Cmmm", "share_of_atoms": 0.6, "formation_energy_eV_per_atom": -1.053, "structure_is_from": "Alexandria"}, {"formula": "HfRh", "space_group": "Cmcm", "share_of_atoms": 0.4, "formation_energy_eV_per_atom": -0.946, "structure_is_by_analogy": true}], "energy_above_that_mixture_meV_per_atom": 20}, "structure": {"cell": {"a": 3.221, "c": 6.552}, "sites": [["Sc", "1a", 0, 0, 0], ["Hf", "1b", 0, 0, 0.5], ["Rh", "2h", 0.5, 0.5, 0.2561]], "relaxed_in": "r²SCAN", "before_relaxation": {"source": "a calculated one from the Alexandria database", "space_group": "P4/mmm", "cell": {"a": 3.245, "c": 6.563}, "sites": [["Sc", "1a", 0, 0, 0], ["Hf", "1b", 0, 0, 0.5], ["Rh", "2h", 0.5, 0.5, 0.2563]]}}, "notes_on_the_results": {"notes": ["Another structure of this formula, one from the Materials Project in space group Fm-3m, lies 2 meV per atom above the crystal, which counts as a tie, and has nearly the same volume.", "No lower state came from starting with parallel or opposed spins."]}, "run_times": {"relaxation_and_ground_state": ["The learned potential PET-MAD, first guess at the structure, which DFT may not use (4 atoms): 11 s on 4 vCPUs (AMD EPYC).", "r²SCAN single point, 11 runs: from 6 s (4 atoms, 128 k-points, spin-polarised) to 16 s (8 atoms, 256 k-points, spin-polarised, light settings) on 4 vCPUs (AMD EPYC), summing to 1.9 min.", "r²SCAN relaxation (4 atoms, 512 k-points, 5 steps): 12 s on 4 vCPUs (AMD EPYC).", "r²SCAN relaxation (4 atoms, 3,150 k-points, 8 steps): 17 s on 16 vCPUs (AMD EPYC).", "r²SCAN single point with band energies (4 atoms, 648 k-points, bands at 277 k-points): 11 s on 4 vCPUs (AMD EPYC).", "r²SCAN single point with density of states (4 atoms, 2,000 k-points): 18 s on 4 vCPUs (AMD EPYC).", "r²SCAN+SOC single point with density of states (4 atoms, 2,000 k-points): 14 s on 16 vCPUs (AMD EPYC).", "Together these used 19 vCPU-minutes."]}}